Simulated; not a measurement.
{"formula": "La2MgIn9", "space_group": "P4/mmm", "property": "orbital make-up of the electronic states", "method": {"name": "r²SCAN, with Löwdin's projections of the states", "program": "our DFT code", "known_error": "In our tests on 61 crystals, our DFT code and VASP agreed within 0.05 eV on a centre and 1 point on a share nine times in ten, but another choice of orbitals often changes a share by 10 to 60% of itself, and typically moves a centre by 0.1 eV, or by 0.3 for an early metal's d and 0.7 for a metal's p."}, "notes": ["Our DFT code projects the states on free atoms' orbitals, made orthogonal by Löwdin's method, and our own script averages over energy, so counts and shares are approximate.", "A shell's centre is the mean energy of the middle 80% of its filled states, over all its element's atoms, and its marks are the means around their 10% and 90% points. Its count includes its share of the bonds, so a formally empty shell has one too.", "Energies are from the Fermi level, and states are counted down to −12 eV, or −17 for La 5d, In 5s and In 5p. A shell may have gaps between its marks, so its centre is a mean and needn't be a level. Weight in a distant band can pull a mark far out, and the centre too.", "Densities of states are of both spins, and are converged to about 5%, except beside narrow peaks and in dips. Those at the Fermi level are averaged over about 0.1 eV, so beside a steep edge they take in its tail.", "The rest of the states lies in shells that aren't named, such as most elements' outer s, or in no orbital, as between the atoms. Most metals' empty p shells aren't projected on, so their neighbours' counts and shares take in part of that weight.", "The d shell of La is wide enough to take in part of the neighbours' states, so its weight in the filled states and at the Fermi level can be too high.", "The f shell of La is empty in the free atom, so its count is mixed in from other states, and its weight in the filled states and at the Fermi level depends much on the projection.", "These states are calculated without spin–orbit coupling, which would split In 5p."], "structure": {"cell": {"a": 4.75, "c": 13.896}, "sites": [["La", "2g", 0, 0, 0.3247], ["Mg", "1a", 0, 0, 0], ["In", "1c", 0.5, 0.5, 0], ["In", "2e", 0, 0.5, 0.5], ["In", "2h", 0.5, 0.5, 0.3398], ["In", "4i", 0, 0.5, 0.1505]], "relaxed_in": "r²SCAN", "starting_structure": "a calculated one from the Alexandria database"}, "values": {"filled_shells": {"La 5d": {"electrons_per_atom": 2.5, "centre_eV": -2.18, "lower_mark_eV": -5.7, "upper_mark_eV": -0.5}, "La 4f": {"electrons_per_atom": 0.1, "centre_eV": -1.18, "lower_mark_eV": -3.8, "upper_mark_eV": -0.1}, "In 5s": {"electrons_per_atom": 1.2, "centre_eV": -5.17, "lower_mark_eV": -8.1, "upper_mark_eV": -1.8}, "In 5p": {"electrons_per_atom": 1.9, "centre_eV": -2.92, "lower_mark_eV": -7.0, "upper_mark_eV": -0.7}}, "states_at_the_fermi_level_per_eV_per_atom": 0.48, "mean_states_per_eV_per_atom_in_ranges_from_the_fermi_level": {"−1.5 to 0 eV": 0.5, "−0.3 to 0 eV": 0.38, "0 to 0.3 eV": 0.43, "0 to 1.5 eV": 0.55}, "shares_at_the_fermi_level_percent": {"In 5p": 53, "La 5d": 20, "In 5s": 17, "La 4f": 5, "the rest": 6}, "states_at_the_fermi_level_per_eV_per_atom_of_its_element": {"La 5d": 0.57, "La 4f": 0.15, "In 5s": 0.11, "In 5p": 0.34}}, "ground_state": {"method": "r²SCAN", "program": "our DFT code", "energy_above_hull_meV_per_atom": 18, "magnetic_order": "none"}, "notes_on_the_results": {"notes": ["Within 1.5 eV of the Fermi level the density of states, per eV and atom and averaged over about 0.1 eV, is highest (0.67) at +1.45 eV. Within 1.5 eV of the Fermi level it is lowest (0.34) at −0.25 eV."]}, "run_times": {"this_property": ["Our DFT code, r²SCAN single point with density of states (12 atoms, 192 k-points, 980-point k-mesh for the density of states): 23 s on 16 vCPUs (AMD EPYC)."]}}